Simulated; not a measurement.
{"material": "amorphous Lu₀.₇Y₀.₃O₁.₅ on GaN", "family": "amorphous insulators on GaN and silicon carbide", "design": {"channel": "GaN", "host": "Lu", "guest": "Y", "share": 0.3, "nitrogen": 0}, "what": "one cell of amorphous Lu₀.₇Y₀.₃O₁.₅", "formula": "Lu28Y12O60", "method": "Quenched from the melt with the learned potential PET-MAD, which also gave the vibrations, and relaxed with its cell in r²SCAN (our DFT code). The gap with vibrations is from one snapshot, so its difference from the gap at rest is noisy. A gap is at Γ. It passes over one filled level for every 20 anions, and up to as many empty ones that are spread over fewer than ten atoms. The optical permittivity is from r²SCAN in VASP.", "check_against_measurements": {"summary": "Barriers for holes were compared with 18 photoemission values from three groups, mostly of simple oxides on GaN. A change of insulator within one group's values was 0.63 eV off, against 1.03 eV for predicting no change, but among the metal oxides alone it was hardly better than predicting no change. Barriers for electrons failed the same check (1.6 eV off, no better than no change), and oxynitrides, the interface's own dipole and the other properties are unchecked.", "properties": {"barrier for holes": {"bar": "missed, with an error in a change of 0.63 eV, where 0.5 was allowed and predicting no change gives 1.03", "least_change_taken_as_resolved": "0.65 eV"}}, "failed": {"barrier for electrons": "an error in a change of 1.63 eV, against a bar of 0.50 and 1.60 for predicting no change"}}, "known_limit": "Against 12 measured cases on GaN and SiC, ten of this method's conduction edges were within about 0.8 eV, as often high as low. MgO's was about 3 eV too low, and that of an oxide of Al and Ti 1.5 eV too high. So a change in the barrier for electrons between insulators was no better than predicting none.", "caveats": ["By our own rule, a cell is partly crystallised if its cations' strongest Bragg peak is over half a perfect crystal's. Glassy ones have 0.15 to 0.4 of it, and some lie between.", "The hybrid's gaps of these glasses can miss those of real films by about 2 eV either way. Silica's is 9.9 eV against a measured 8.9 (Afanas'ev and Stesmans, 2000), and MgO's barriers on GaN are 2.3 eV for holes and 0.1 for electrons, against a measured 1.2 and 2.8 (Supardan and colleagues, 2019)."], "quench_ps": 14.1, "partly_crystallised": true, "density_g_cm3": 7.966, "optical_permittivity_zz": 3.732, "gap_ev": {"r2scan": 3.871, "hse06": 5.044, "dielectric_dependent_pbe0": 5.943, "dielectric_dependent_pbe0_with_vibrations": 5.666}, "cations": {"Lu": {"anions_around": 6.036, "median_bond_angstrom": 2.228}, "Y": {"anions_around": 6.5, "median_bond_angstrom": 2.292}}, "largest_force_left_ev_angstrom": 0.047, "structure_from_learned_potential": {"lattice_angstrom": [[11.292, 0.0, 0.0], [0.0, 11.292, 0.0], [0.0, 0.0, 11.292]], "sites_fractional": [["Y", 0.1995, 0.5105, 0.7304], ["Y", 0.2166, 0.3136, 0.9455], ["O", 0.0988, 0.7166, 0.2902], ["Lu", 0.812, 0.8669, 0.0541], ["Lu", 0.9927, 0.12, 0.0322], ["O", 0.5084, 0.6716, 0.091], ["Y", 0.6667, 0.3542, 0.5961], ["Lu", 0.4541, 0.8402, 0.1561], ["O", 0.979, 0.4874, 0.1516], ["O", 0.7505, 0.71, 0.1577], ["Lu", 0.5836, 0.1511, 0.4011], ["O", 0.0764, 0.4478, 0.8689], ["Y", 0.8964, 0.6271, 0.2609], ["Lu", 0.1587, 0.844, 0.9777], ["O", 0.3402, 0.4441, 0.863], ["O", 0.7217, 0.0099, 0.7097], ["O", 0.2031, 0.9495, 0.8259], ["Y", 0.8439, 0.1071, 0.5816], ["O", 0.6828, 0.7774, 0.6404], ["O", 0.9764, 0.0398, 0.4216], ["Lu", 0.6041, 0.5749, 0.2363], ["Lu", 0.735, 0.1291, 0.8563], ["Y", 0.8265, 0.8502, 0.7545], ["O", 0.8991, 0.2358, 0.138], ["O", 0.7908, 0.24, 0.712], ["O", 0.5038, 0.3008, 0.481], ["O", 0.7437, 0.3028, 0.9353], ["O", 0.6682, 0.1957, 0.2326], ["Lu", 0.5502, 0.102, 0.1236], ["O", 0.5311, 0.5701, 0.8643], ["Lu", 0.031, 0.576, 0.999], ["O", 0.6294, 0.9281, 0.1526], ["Lu", 0.9995, 0.8774, 0.5319], ["O", 0.9934, 0.765, 0.0371], ["Lu", 0.8478, 0.157, 0.2992], ["Lu", 0.1229, 0.1614, 0.4407], ["Lu", 0.2763, 0.1206, 0.1846], ["Y", 0.3818, 0.043, 0.8913], ["O", 0.8178, 0.4688, 0.6464], ["Lu", 0.291, 0.8064, 0.7014], ["O", 0.0399, 0.2091, 0.8733], ["O", 0.8589, 0.011, 0.937], ["Y", 0.2691, 0.6411, 0.2411], ["Lu", 0.7959, 0.3894, 0.1066], ["Lu", 0.7336, 0.8709, 0.3172], ["Lu", 0.3494, 0.9673, 0.4394], ["O", 0.3385, 0.6276, 0.6333], ["O", 0.2882, 0.19, 0.8015], ["O", 0.1982, 0.0147, 0.3291], ["O", 0.074, 0.4843, 0.5991], ["O", 0.1207, 0.9903, 0.0947], ["O", 0.3939, 0.2386, 0.0529], ["O", 0.7754, 0.2566, 0.4657], ["O", 0.3827, 0.994, 0.0741], ["O", 0.1444, 0.2352, 0.1053], ["O", 0.4365, 0.5479, 0.3354], ["O", 0.7402, 0.7809, 0.9065], ["Lu", 0.7719, 0.6381, 0.5498], ["Lu", 0.9409, 0.3828, 0.512], ["O", 0.4472, 0.0677, 0.2948], ["O", 0.9233, 0.7354, 0.6258], ["Lu", 0.4788, 0.6821, 0.4741], ["O", 0.7239, 0.0216, 0.4278], ["O", 0.0016, 0.2874, 0.356], ["O", 0.4907, 0.0699, 0.5533], ["O", 0.5886, 0.5406, 0.5696], ["Y", 0.891, 0.3788, 0.8152], ["Y", 0.0935, 0.6303, 0.4793], ["O", 0.2184, 0.685, 0.8515], ["O", 0.8753, 0.9822, 0.2003], ["O", 0.9193, 0.5591, 0.4367], ["O", 0.2896, 0.7588, 0.0798], ["O", 0.2538, 0.2626, 0.3283], ["O", 0.2236, 0.5134, 0.0859], ["O", 0.9686, 0.9834, 0.68], ["O", 0.7606, 0.4842, 0.2675], ["O", 0.5323, 0.3213, 0.738], ["O", 0.6134, 0.4565, 0.076], ["Lu", 0.3918, 0.2178, 0.6367], ["Lu", 0.4641, 0.5022, 0.7058], ["O", 0.3855, 0.7932, 0.325], ["O", 0.8467, 0.5218, 0.9526], ["O", 0.1685, 0.8091, 0.5485], ["O", 0.5638, 0.124, 0.9299], ["Lu", 0.117, 0.1057, 0.731], ["O", 0.8991, 0.8032, 0.3775], ["Lu", 0.3606, 0.6083, 0.97], ["Lu", 0.1119, 0.3749, 0.2312], ["Y", 0.5332, 0.3381, 0.9408], ["Lu", 0.5639, 0.9214, 0.6527], ["O", 0.4429, 0.8952, 0.7913], ["O", 0.3167, 0.3893, 0.6067], ["O", 0.02, 0.2198, 0.5975], ["O", 0.6463, 0.7103, 0.3865], ["Lu", 0.6721, 0.6225, 0.9731], ["O", 0.4223, 0.8394, 0.5583], ["O", 0.2464, 0.0934, 0.5706], ["Y", 0.0472, 0.9074, 0.2603], ["Lu", 0.3493, 0.3998, 0.4188], ["O", 0.1921, 0.5026, 0.3614]]}, "structure_after_r2scan": {"lattice_angstrom": [[11.1, -0.102, -0.15], [-0.102, 11.332, -0.211], [-0.15, -0.211, 11.485]], "sites_fractional": [["Y", 0.1998, 0.5065, 0.7328], ["Y", 0.2182, 0.3226, 0.9533], ["O", 0.1012, 0.7078, 0.2916], ["Lu", 0.8124, 0.8688, 0.0518], ["Lu", 0.9944, 0.125, 0.0345], ["O", 0.5024, 0.6724, 0.1022], ["Y", 0.6642, 0.3527, 0.5963], ["Lu", 0.4455, 0.8449, 0.1658], ["O", 0.9814, 0.4904, 0.1515], ["O", 0.7544, 0.7093, 0.1521], ["Lu", 0.5761, 0.1426, 0.3978], ["O", 0.0772, 0.4528, 0.8699], ["Y", 0.8958, 0.626, 0.2659], ["Lu", 0.1666, 0.851, 0.9791], ["O", 0.349, 0.4448, 0.8677], ["O", 0.7244, 0.0108, 0.7076], ["O", 0.1998, 0.9532, 0.8256], ["Y", 0.8407, 0.1084, 0.58], ["O", 0.6802, 0.7789, 0.6308], ["O", 0.9679, 0.0456, 0.4285], ["Lu", 0.5998, 0.5699, 0.2319], ["Lu", 0.74, 0.1291, 0.8548], ["Y", 0.8289, 0.8528, 0.7509], ["O", 0.9057, 0.2421, 0.1468], ["O", 0.7855, 0.2417, 0.7112], ["O", 0.4997, 0.2929, 0.4837], ["O", 0.7496, 0.3016, 0.9351], ["O", 0.6642, 0.1882, 0.2353], ["Lu", 0.552, 0.0942, 0.1181], ["O", 0.5245, 0.6062, 0.8614], ["Lu", 0.036, 0.5812, 0.0051], ["O", 0.6299, 0.9224, 0.1456], ["Lu", 0.0017, 0.8832, 0.5268], ["O", 0.0017, 0.7745, 0.0483], ["Lu", 0.8471, 0.1575, 0.3004], ["Lu", 0.1219, 0.1609, 0.4458], ["Lu", 0.2722, 0.1137, 0.1856], ["Y", 0.3772, 0.0501, 0.8907], ["O", 0.82, 0.4703, 0.647], ["Lu", 0.2908, 0.8068, 0.7033], ["O", 0.0371, 0.2124, 0.8784], ["O", 0.8589, 0.0108, 0.9378], ["Y", 0.2721, 0.6306, 0.2399], ["Lu", 0.8021, 0.3927, 0.1011], ["Lu", 0.7342, 0.8686, 0.313], ["Lu", 0.3373, 0.9522, 0.4451], ["O", 0.3311, 0.6253, 0.6373], ["O", 0.2903, 0.198, 0.8025], ["O", 0.1912, 0.0104, 0.3294], ["O", 0.0777, 0.493, 0.5964], ["O", 0.1224, 0.9979, 0.0962], ["O", 0.3949, 0.2281, 0.0463], ["O", 0.7714, 0.2535, 0.4667], ["O", 0.3738, 0.9845, 0.0637], ["O", 0.1494, 0.2383, 0.1058], ["O", 0.439, 0.542, 0.3379], ["O", 0.7552, 0.7735, 0.9001], ["Lu", 0.7758, 0.6352, 0.5506], ["Lu", 0.9414, 0.3849, 0.5157], ["O", 0.4436, 0.049, 0.2837], ["O", 0.9277, 0.7425, 0.6211], ["Lu", 0.49, 0.6799, 0.4744], ["O", 0.7147, 0.0148, 0.4288], ["O", 0.9992, 0.286, 0.3639], ["O", 0.4822, 0.0644, 0.5457], ["O", 0.5873, 0.5392, 0.5718], ["Y", 0.8907, 0.381, 0.8157], ["Y", 0.104, 0.632, 0.4788], ["O", 0.2208, 0.6906, 0.854], ["O", 0.8763, 0.9823, 0.2021], ["O", 0.9203, 0.5604, 0.4383], ["O", 0.2808, 0.7565, 0.0895], ["O", 0.2518, 0.2574, 0.3312], ["O", 0.2253, 0.5096, 0.0796], ["O", 0.9677, 0.988, 0.6769], ["O", 0.7591, 0.4814, 0.2609], ["O", 0.5337, 0.3283, 0.7393], ["O", 0.6119, 0.4582, 0.0644], ["Lu", 0.3893, 0.2173, 0.6371], ["Lu", 0.4672, 0.5111, 0.7114], ["O", 0.3855, 0.7874, 0.3299], ["O", 0.8489, 0.5238, 0.9539], ["O", 0.176, 0.8204, 0.5403], ["O", 0.5693, 0.1224, 0.9295], ["Lu", 0.1149, 0.111, 0.7333], ["O", 0.9045, 0.807, 0.3694], ["Lu", 0.3618, 0.6134, 0.971], ["Lu", 0.1, 0.366, 0.2354], ["Y", 0.5313, 0.3277, 0.938], ["Lu", 0.5623, 0.9253, 0.6474], ["O", 0.4419, 0.9093, 0.7827], ["O", 0.3147, 0.3858, 0.6082], ["O", 0.0214, 0.2279, 0.6039], ["O", 0.6556, 0.703, 0.3825], ["Lu", 0.6754, 0.6263, 0.9761], ["O", 0.42, 0.83, 0.5592], ["O", 0.2392, 0.0897, 0.5758], ["Y", 0.0491, 0.8945, 0.2476], ["Lu", 0.3485, 0.3977, 0.4244], ["O", 0.1922, 0.4987, 0.36]]}, "run_times": ["r²SCAN and HSE06 on the channel's crystal in our DFT code (4 atoms): 11 s on 16 vCPUs (Intel Xeon).", "melt, quench and vibrations of the glass with PET-MAD, 6 runs (100 atoms): 1,653 to 2,223 s each on 4 vCPUs (AMD EPYC).", "r²SCAN relaxation of the glass in our DFT code, 6 runs (100 atoms): 306 to 898 s each on 16 vCPUs (AMD EPYC, Intel Xeon).", "levels of the glass in our DFT code, once with HSE06 and twice with dielectric-dependent PBE0, 6 runs (100 atoms): 467 to 978 s each on 16 vCPUs (AMD EPYC, Intel Xeon).", "melt and quench of the insulator on the channel with PET-MAD, 10 runs (277 atoms): 701 to 1,663 s each on 16 vCPUs (AMD EPYC, Intel Xeon).", "r²SCAN relaxation of the stack in our DFT code, 10 runs (367 atoms): 334 to 920 s each on 16 vCPUs (AMD EPYC, Intel Xeon)."]}